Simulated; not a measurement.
{"formula": "Ag3BiSb2S6", "space_group": "P-1", "property": "band gap", "method": {"name": "HSE06, without phonons or spin–orbit coupling, but for the values that name the coupling", "program": "dft", "known_error": "In our tests on 56 compounds of Tl, Pb or Bi, HSE06 without spin–orbit coupling missed the measured gap by 0.5 eV on average, and was usually too wide."}, "notes": ["HSE06's band edges were sought on its k-mesh, at points where the ground state's bands lie at or near their edges, and where its own levels pointed to a narrower gap. So a place that symmetry doesn't fix is usually taken from those bands, and is only rough.", "The change that spin–orbit coupling makes to the gap is from HSE06 made self-consistent with it.", "HSE06's band edges weren't searched for again with the coupling, so its gap with that may really be narrower.", "In our tests on 16 gaps under 4 eV, HSE06 with the coupling was 0.2 eV narrower than measured on average, and it can be 1 eV narrower in an ionic crystal.", "Coordinates of k are in the reciprocal axes of the conventional cell."], "caution": "The crystal's structure or ground state is in some doubt; see the notes after the results.", "structure": {"cell": {"a": 7.84, "b": 8.352, "c": 8.956, "alpha": 100.04, "beta": 104.15, "gamma": 90.11}, "sites": [["Ag", "2i", 0.0068, 0.243, 0.4992], ["Ag", "2i", 0.0989, 0.9199, 0.1414], ["Ag", "2i", 0.2901, 0.582, 0.8476], ["Bi", "2i", 0.4953, 0.7475, 0.4949], ["Sb", "2i", 0.172, 0.4187, 0.1722], ["Sb", "2i", 0.3615, 0.0849, 0.8332], ["S", "2i", 0.0229, 0.8008, 0.7991], ["S", "2i", 0.1446, 0.2966, 0.7965], ["S", "2i", 0.2401, 0.5213, 0.462], ["S", "2i", 0.2703, 0.9798, 0.5409], ["S", "2i", 0.3727, 0.7548, 0.1693], ["S", "2i", 0.4434, 0.2666, 0.1851]], "relaxed_in": "r²SCAN", "starting_structure": "a calculated one from the Open Quantum Materials Database"}, "values": {"band_gap_eV": 1.92, "gap_type": "indirect", "valence_top_at": "zone-boundary point k = (0, 0, 0.5)", "conduction_bottom_at": "near k = (0.15, −0.14, 0.48)", "least_direct_gap_eV": 1.97, "least_direct_gap_at": "near k = (0.09, −0.05, 0.48)", "band_gap_with_spin_orbit_eV": 1.55, "gap_type_with_spin_orbit": "indirect, but nearly direct", "least_direct_gap_with_spin_orbit_eV": 1.58}, "ground_state": {"method": "r²SCAN", "program": "dft", "energy_above_hull_meV_per_atom": 7, "band_gap_eV": 1.42, "band_gap_with_spin_orbit_eV": 1.11, "magnetic_order": "none"}, "notes_on_the_results": {"notes": ["At their nearest, the two edges' k-points lie 0.16 Å⁻¹ apart.", "The remaining notes are on the crystal's structure and ground state.", "The ground state's band edges weren't searched for again with spin–orbit coupling, so its gap with that may be too wide."]}, "run_times": {"this_property": ["HSE06 single point with band energies (24 atoms, 24 k-points, bands at 7 k-points): 47 s on 32 vCPUs (AMD EPYC).", "HSE06 single point with band energies (24 atoms, 8 k-points, bands at 3 k-points): 32 s on 16 vCPUs (AMD EPYC).", "HSE06+SOC single point with band energies (24 atoms, 8 k-points, bands at 3 k-points): 2.5 min on 32 vCPUs (AMD EPYC).", "Together these used 1.9 vCPU-hours."]}}